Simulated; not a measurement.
{"formula": "Y2TeSe2", "space_group": "Immm", "property": "point defect", "of": {"defect": "interstitial H"}, "method": {"name": "DD-RSH-CAM supercell at one k-point, with the atoms held where r²SCAN+rVV10 left them after a search in PBEsol, and corrected for its size", "program": "VASP 6.6.1, with our DFT code for the band gap and the permittivities, and pydefect 0.10.1 for the correction", "known_error": "Hydrogen's levels were 0.13 eV from measured ones on average in eight semiconductors."}, "notes": ["Charges from +1 to −1 were calculated, in a supercell of 50 atoms whose images lie 12.0 Å apart. There, at one mean-value k-point, away from Γ, VASP relaxed ten defect structures with PBEsol, and then, with r²SCAN+rVV10, the best at each charge that the defect held. A relaxation stops, often at its first step in the second functional, once it is predicted to gain under 4 meV more in the first or 8 meV in the second, and that gain is counted. One that runs out of steps may have up to 50 meV left. The size correction (after Kumagai and Oba) uses a static permittivity of 11.9 to 16.4 by axis.", "Only its likeliest places were calculated, so a lower one may have been missed. Only the nearest neighbours are listed, so longer bonds may be left out.", "The remaining notes are on the crystal's structure and ground state.", "The gap in r²SCAN+rVV10 is typically 20 to 30% too narrow, by our tests.", "With spin–orbit coupling a gap in r²SCAN+rVV10 is usually too narrow, so it needn't be nearer the real one than the gap without."], "structure": {"cell": {"a": 4.225, "b": 5.631, "c": 13.301}, "sites": [["Y", "4i", 0, 0, 0.1658], ["Te", "2b", 0, 0.5, 0.5], ["Se", "4j", 0.5, 0, 0.3096]], "relaxed_in": "r²SCAN+rVV10", "starting_structure": "a calculated one, made by putting other elements into a structure from the Materials Project or the Crystallography Open Database and relaxing it with the learned potential PET-OMat"}, "values": {"host_band_gap_eV": 2.42, "stable_charges": [1, -1], "transition_levels": [{"charges": "+1/-1", "above_valence_band_eV": 1.6, "below_conduction_band_eV": 0.82}]}, "ground_state": {"method": "r²SCAN+rVV10", "program": "our DFT code", "energy_above_hull_meV_per_atom": 14, "magnetic_order": "none"}, "notes_on_the_results": {"notes": ["VASP then ran DD-RSH-CAM on three of the defect's structures and on the perfect cell, with the atoms held. Those are the states that were stable in r²SCAN or might become so, and the hybrid hasn't tested any other charge. The valence-band top is the perfect cell's highest level, moved by r²SCAN's step from its k-point to the true top, and the gap of 2.4 eV is DD-RSH-CAM's by our DFT code. These values leave out spin–orbit coupling, which narrows the ground state's gap by 0.15 eV. DD-RSH-CAM's share of exact exchange falls from 100% at short range to 15% at long range, which is the inverse of the crystal's electronic permittivity, and is half way between at 0.4 Å.", "As the Fermi level rises through the gap, the defect's charge goes from +1 to −1. (+1/−1) lies 1.60 eV above the valence-band top and 0.82 eV below the conduction-band bottom. It takes more than one electron at once (negative U), and there the charge 0 lies 0.68 eV higher.", "Counting from the valence-band top, the study from r²SCAN+rVV10's energies, in HSE06's gap of 2.1 eV, has (+1/−1) at 1.40 eV. That puts (+1/−1) 0.74 eV below HSE06's conduction-band bottom.", "At a charge of +1, it has 1 Te at 1.68 Å. At a charge of −1, it has 2 Y at 2.08 Å, and 2 Te atoms have moved 0.8 Å away from it."]}, "run_times": {"this_property": ["Our DFT code, r²SCAN DFPT permittivity and Born charges with their ground state (5 atoms, 96 k-points, further k-points of its own for the field's response): 31 s on 4 vCPUs (Intel Xeon 6975P-C).", "Our DFT code, RPA@r²SCAN dielectric matrix at one q-point with its ground state (5 atoms, 9 k-points, 660 empty bands, 150 eV screening cutoff): 12 s on 16 vCPUs (Intel Xeon).", "Our DFT code, DD-RSH-CAM single point (5 atoms, 72 k-points): 29 s on 16 vCPUs (Intel Xeon).", "Our DFT code, DD-RSH-CAM's screened stand-in single point with band energies (5 atoms, 72 k-points, bands at 5 k-points): 66 s on 16 vCPUs (Intel Xeon).", "Our DFT code, r²SCAN single point, 2 runs (5 atoms): 6 s (64 k-points) and 6 s (240 k-points) on 4 vCPUs.", "Our DFT code, r²SCAN single point with band energies, 2 runs (5 atoms, 64 k-points): 5 s (bands at 9 k-points) and 10 s (bands at 78 k-points) on 4 vCPUs.", "Our DFT code, HSE06 single point with band energies (5 atoms, 72 k-points, bands at 5 k-points): 83 s on 16 vCPUs (Intel Xeon).", "Our DFT code, r²SCAN single point with band energies (5 atoms, 135 k-points, bands at 4 k-points): 10 s on 4 vCPUs (Intel Xeon).", "Our DFT code, r²SCAN DFPT Γ-point phonons, permittivity and Born charges with their ground state (5 atoms, 96 k-points, further k-points of its own for the field's response): 27 s on 16 vCPUs (Intel Xeon).", "pydefect, finite-size charge corrections, 12 runs: 1 to 3 s each on 4 vCPUs (AMD EPYC), summing to 27 s.", "Its runs, timed or not, include those on the perfect crystal, and the semilocal search for the defect's structures."]}}